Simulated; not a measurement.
{"formula": "KZn2(BO3)Cl2", "space_group": "R32", "property": "band gap", "method": {"name": "HSE06, without phonons or spin–orbit coupling, but for the values that name the coupling", "program": "dft"}, "notes": ["HSE06's band edges were sought on its k-mesh, at points where the ground state's bands lie at or near their edges, and where its own levels pointed to a narrower gap. So a place that symmetry doesn't fix is usually taken from those bands, and is only rough.", "Coordinates of k are in the reciprocal axes of the conventional cell."], "structure": {"cell": {"a": 4.948, "c": 26.383}, "sites": [["K", "3a", 0, 0, 0], ["Zn", "6c", 0, 0, 0.1944], ["B", "3b", 0, 0, 0.5], ["O", "9e", 0.2774, 0, 0.5], ["Cl", "6c", 0, 0, 0.2798]], "relaxed_in": "r²SCAN", "starting_structure": "a calculated one from the Materials Project"}, "values": {"band_gap_eV": 5.59, "gap_type": "indirect", "valence_top_at": "near k = (0.33, 0.33, 0.5)", "conduction_bottom_at": "Γ", "least_direct_gap_eV": 5.97, "least_direct_gap_at": "Γ", "band_gap_with_spin_orbit_eV": 5.59}, "measured": ["Measured: optical gap 6.39 eV (UV absorption).", "Measured: optical gap 6.42 eV (UV absorption edge)."], "ground_state": {"method": "r²SCAN", "program": "dft", "energy_above_hull_meV_per_atom": 0, "band_gap_eV": 4.35, "magnetic_order": "none"}, "notes_on_the_results": {"notes": ["Spin–orbit coupling doesn't change the gap in r²SCAN on this structure, and so is taken not to change HSE06's."], "on_the_method": {"known_error": "In our tests on crystals other than halides to which it gave 4 to 6 eV, HSE06 missed 14 measured band gaps by 0.4 eV on average, nearly always too narrow, and 28 edges of absorption by as much, either way."}}, "run_times": {"this_property": ["HSE06 single point with band energies (9 atoms, 32 k-points, bands at 1 k-point): 17 s on 16 vCPUs (AMD EPYC).", "r²SCAN+SOC single point with band energies (9 atoms, 50 k-points, with a search for the band edges over many further k-points): 21 s on 16 vCPUs (AMD EPYC).", "Together these used 10 vCPU-minutes.", "Of these, the runs added for a study of the band edges with spin–orbit coupling (methods run: r²SCAN+SOC) used 5.6 vCPU-minutes.", "A calculation may also rest on runs that weren't added for it."]}}